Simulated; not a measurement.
{"formula": "Ti2V2O7", "space_group": "C2/m", "property": "pair of antisites", "of": {"defect": "Ti and V on each other's sites", "charge": 0}, "method": {"name": "r²SCAN+U (U = 1.4 eV on Ti and 1 eV on V) supercell, relaxed in a fixed cell", "program": "dft", "known_error": "It wasn't checked against measurement; in our tests larger cells changed it by up to 0.52 eV, and may change it by more where the two atoms aren't neighbours or leave their sites."}, "notes": ["Only the neutral defect was calculated, though in a crystal with a gap a charged one may cost less.", "The remaining notes are on the crystal's structure and ground state.", "In our tests on oxides, the gap in r²SCAN with a U missed measured ones by 0.5 eV on average, and was about as often too wide as too narrow.", "r²SCAN+U can choose the wrong magnetic order, or give one to a crystal that really has none."], "values": {"energy_to_exchange_two_nearby_atoms_eV": null}, "structure": {"cell": {"a": 6.231, "b": 8.45, "c": 5.125, "beta": 98.86}, "sites": [["Ti", "4i", 0.2597, 0, 0.3989], ["V", "4g", 0, 0.3115, 0], ["O", "2c", 0, 0, 0.5], ["O", "4i", 0.4307, 0, 0.7421], ["O", "8j", 0.2333, 0.1845, 0.2061]], "relaxed_in": "r²SCAN+U (U = 1.4 eV on Ti and 1 eV on V)", "starting_structure": "a calculated one from the Alexandria database"}, "ground_state": {"method": "r²SCAN+U", "program": "dft", "energy_above_hull_meV_per_atom": 89, "magnetic_order": "antiferromagnetic"}, "notes_on_the_results": {"notes": ["Its energy isn't settled. The crystal itself has a lower form, into which the defect lets it relax. With both atoms back on their own sites, the supercell of 88 atoms relaxes to 3 meV per atom under the crystal, or 0.26 eV in all. There O has moved furthest, by 0.21 Å, and to within 0.1 Å the space group is C2/c. In a supercell of 88 atoms that repeats every 10.5 Å, the calculation gave 0.37 eV for the exchange of Ti–V (3.56 Å). The swap is set against the supercell relaxed without it, which lies 0.26 eV under the undistorted crystal. The cell's net moment changed by 4.00 μB. A lone swap's energy in this crystal may be very different, so nothing here counts as a value. A learned potential (PET-OMat) gave DFT its first guess."]}, "run_times": {"this_property": ["The learned potential PET-OMat, relaxations of a supercell with an antisite pair (88 atoms, 3 defect positions): 66 s on 16 vCPUs (AMD EPYC).", "r²SCAN+U relaxation in a fixed cell, 5 runs (88 atoms, 9 k-points, spin-polarised): from 1.8 min (5 steps) to 16 min (22 steps) on 16 vCPUs, summing to 44 min.", "r²SCAN+U single point, 14 runs (spin-polarised): from 29 s (22 atoms, 64 k-points) to 5.8 min (88 atoms, 16 k-points) on 16 vCPUs, summing to 43 min.", "r²SCAN+U single point (22 atoms, 36 k-points, spin-polarised): 32 s on 4 vCPUs (Intel Xeon).", "Together these used 24 vCPU-hours.", "Its runs, timed or not, include those on the perfect crystal."]}}